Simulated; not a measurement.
{"formula": "Li3RaSb2", "space_group": "C2/m", "property": "Mössbauer parameters", "of": {"nucleus": "121Sb"}, "method": {"name": "r²SCAN+rVV10", "program": "dft", "known_error": "In our tests its isomer shifts missed 16 measured ones by 0.5 mm/s on average, and its quadrupole couplings missed 83 measured ones of various elements, three of them Sb's, by 10% in the median."}, "notes": ["The parameters are for atoms at rest. Velocities are for the γ ray of 37.13 keV. The coupling is eQVzz, for the ground level's tabulated quadrupole moment Q of −543 mb (Stone, IAEA, INDC(NDS)-0833, 2021). A site's number counts its element's sites in the structure's order.", "The isomer shift is against InSb, from the density at the nucleus by a straight line that is fitted to the measured shifts of 16 sites. In our tests that line put InSb itself at +0.47 mm/s, and not at zero. How well it ranks similar crystals hasn't been tested.", "Spin–orbit coupling is left out, which can move the gradients at and beside Sb. In our tests it moved some heavy elements' by next to nothing, and Bi's in Bi₂Se₃ by over half.", "The remaining notes are on the crystal's structure and ground state.", "Nearly all the compounds of Ra from which the hull is built are copies of like elements' compounds, so a missing competing phase is likelier than usual."], "caution": "The crystal's structure or ground state is in some doubt; see the notes after the results.", "structure": {"cell": {"a": 17.16, "b": 4.826, "c": 8.455, "beta": 114.11}, "sites": [["Li", "4i", 0.0242, 0, 0.3513], ["Li", "4i", 0.3143, 0, 0.5448], ["Li", "4i", 0.3968, 0, 0.3148], ["Ra", "4i", 0.1519, 0, 0.0838], ["Sb", "4i", 0.1764, 0, 0.6586], ["Sb", "4i", 0.4798, 0, 0.8181]], "relaxed_in": "r²SCAN+rVV10", "starting_structure": "a guess, made by putting other elements into another crystal's structure, with its cell estimated from like compounds, by learned potentials and a fit to DFT's volumes"}, "values": {"sites": {"Sb1": {"isomer_shift_mm_per_s": 1.51, "quadrupole_coupling_mm_per_s": 2.15, "Vzz_1e21_V_per_m2": -4.9, "asymmetry": 0.23, "Vzz_axis": "along b"}, "Sb2": {"isomer_shift_mm_per_s": 0.9, "quadrupole_coupling_mm_per_s": -19.88, "Vzz_1e21_V_per_m2": 45.3, "asymmetry": 0.06, "Vzz_axis": "towards a neighbouring Sb"}}, "mean_isomer_shift_mm_per_s": 1.21}, "ground_state": {"method": "r²SCAN+rVV10", "program": "dft", "energy_above_hull_meV_per_atom": 17, "magnetic_order": "none"}, "notes_on_the_results": {"notes": ["By Löwdin's projections, Sb1's valence shell holds 1.58 s and 4.48 p electrons, of which the p orbital along the axis of Vzz holds 1.53 electrons, and the two across it 1.48 each on average; Sb2's valence shell holds 1.57 s and 4.05 p electrons, of which the p orbital along the axis of Vzz holds 1.01 electrons, and the two across it 1.52 each on average. These counts move charge from anions to cations, so they compare only between sites with like neighbours, and to about 0.03 electron. In our tests such counts followed large changes of a gradient, but not always those of about 10%. In a few test crystals an s electron was worth about −19 mm/s of shift, and a p electron +1.", "The remaining notes are on the crystal's structure and ground state.", "In r²SCAN+rVV10, a gap as narrow as this crystal's is often half the real one, or less."]}, "run_times": {"this_property": ["r²SCAN+rVV10 single point with electric field gradients (12 atoms, 135 k-points): 16 s on 16 vCPUs (Intel Xeon).", "r²SCAN+rVV10 single point (12 atoms, 135 k-points): 16 s on 16 vCPUs (Intel Xeon).", "Together these used 8.5 vCPU-minutes."]}}